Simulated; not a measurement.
{"formula": "PuH2Cl8", "space_group": "P-1", "property": "relaxed structure and formation energy", "method": {"name": "r²SCAN+rVV10", "program": "dft", "known_error": "On molecular and organic crystals with hydrogen in our tests, none with a Hubbard U, it put 14 formation energies 0.1 eV per atom below their measured enthalpies, and made volumes 5% too small, on average."}, "notes": ["A learned potential took the relaxation's first steps, and DFT finished it. No distortion of lower symmetry was looked for, except any that an order of spins or orbitals brings, so the crystal may be unstable against one.", "The values with spin–orbit coupling rest on a further run, with no atom moved and the spins started along c. All the others leave it out. With Pa to Cm we haven't tested the coupling's effect on the formation energy against measurement, and it can differ much between functionals and between programs.", "The hull is built from a list of measured and predicted phases of these elements, in the same method. Most of those were relaxed by a learned potential and then loosely by DFT, which in a few left the potential's cell as it was.", "In our tests the cohesive energies of Th to Cm missed by up to 1 eV per atom.", "The density takes Pu's mass number as 244.", "The cohesive energy is relative to free atoms, and not to free molecules.", "A label such as Cl1 counts that element's sites, in the structure's order.", "The formation energy is relative to distorted δ-Pu (not its usual form, antiferromagnetic in r²SCAN+rVV10, unlike the real metal), H₂ molecules and Cl₂ molecules.", "Our list of phases has no other structure of this formula, so none was compared.", "A partly filled 5f shell has several states in r²SCAN, and a calculation can end in one that is up to 0.1 eV per atom above the lowest, with another gap and another ranking of the magnetic orders. An order of the 5f electrons can distort a crystal far more here than it really does: in our tests it strained a cubic one by 3.5%.", "The moments on plutonium are the spins alone, without the orbital moment, which opposes the spin and is usually as large or larger. The real moments on plutonium, and their order, may be quite different, or they may vanish.", "Plutonium has no stable isotope, so this crystal is radioactive.", "r²SCAN+rVV10 can choose the wrong magnetic order, or give one to a crystal that really has none."], "caution": "Some of these results are doubtful; see the notes after them.", "structure": {"cell": {"a": 5.963, "b": 7.083, "c": 7.286, "alpha": 62.23, "beta": 89.83, "gamma": 89.18}, "sites": [["Pu", "1a", 0, 0, 0], ["H", "2i", 0.2838, 0.4918, 0.6532], ["Cl", "2i", 0.2348, 0.1497, 0.6827], ["Cl", "2i", 0.2355, 0.6772, 0.1541], ["Cl", "2i", 0.2402, 0.165, 0.1535], ["Cl", "2i", 0.2985, 0.6731, 0.6543]], "relaxed_in": "r²SCAN+rVV10", "before_relaxation": {"source": "a calculated one from the Alexandria database", "space_group": "C2/m", "cell": {"a": 12.834, "b": 8.739, "c": 6.563, "beta": 90.89}, "sites": [["Pu", "2a", 0, 0, 0], ["H", "4i", 0.266, 0, 0.3018], ["Cl", "4i", 0.1497, 0, 0.7708], ["Cl", "4i", 0.3646, 0, 0.3417], ["Cl", "8j", 0.0859, 0.1982, 0.2098]]}}, "values": {"formation_energy_eV_per_atom": -1.128, "energy_above_hull_meV_per_atom": 117, "cohesive_energy_eV_per_atom": 2.84, "band_gap_eV": 0.62, "gap_is_direct": false, "least_direct_gap_eV": 0.73, "density_g_per_cm3": 3.23, "volume_Å3_per_atom": 24.75, "magnetic_order": "ferromagnetic", "kind_of_order_is_decided_in_this_method": false, "net_moment_μB_per_formula_unit": 2.0, "formation_energy_with_spin_orbit_eV_per_atom": -1.163, "band_gap_with_spin_orbit_eV": 0.56, "dimensions_of_bonding": 0, "is_polar": false, "nearest_neighbours_Å": {"H–Cl": 1.29, "Pu–Cl": 2.44}, "neighbours": {"Pu": "6 Cl (2 at 2.44, 2 at 2.45 and 2 at 2.48 Å) [PuCl₆ octahedron]", "H": "1 Cl at 1.29 Å, facing 1 Cl at 2.35 Å (Cl–H···Cl 174°)", "Cl1": "1 H at 2.35 Å (bonded to another atom) and 1 Pu at 2.48 Å", "Cl2": "1 Pu at 2.45 Å", "Cl3": "1 Pu at 2.44 Å", "Cl4": "1 H at 1.29 Å"}, "lowest_mixture_of_other_formulas": [{"formula": "PuCl4", "space_group": "C2/c", "share_of_atoms": 0.455, "formation_energy_eV_per_atom": -2.151, "structure_is_by_analogy": true}, {"formula": "HCl", "space_group": "Cmc2_1", "share_of_atoms": 0.364, "formation_energy_eV_per_atom": -0.632, "structure_is_from": "the Materials Project"}, {"formula": "Cl2", "space_group": "Cmce", "share_of_atoms": 0.182, "formation_energy_eV_per_atom": -0.207, "structure_is_from": "the Materials Project"}], "energy_above_that_mixture_meV_per_atom": 117}, "notes_on_the_results": {"notes": ["The crystal's relaxation began in space group C2/m with 11 atoms in the primitive cell, and didn't keep that symmetry.", "The strongest bonds, judged by their lengths, form separate PuCl₆ and HCl groups, and the shortest contact between those is H–Cl at 2.35 Å. Between atoms other than H it is Cl–Cl at 3.49 Å.", "The magnetic order is undecided, since the lowest states are too close to rank with confidence.", "The gap depends on the order: in r²SCAN+rVV10 and on the same k-points, another state, with opposed spins and no net moment, has a gap that is 0.19 eV wider.", "The band gap is indirect, from the zone-boundary point k = (0.5, 0, −0.5) to the zone-boundary point k = (0, 0, 0.5). Both edges of the gap belong to the majority spin. The least direct gap within one spin lies at the zone-boundary point k = (0.5, 0, −0.5). r²SCAN puts the filled 5f levels of plutonium too high and the empty ones too low, so the real gap may be much wider than r²SCAN's, as it was by 1.5 to 2 eV in our tests of three dioxides. Here k is in the reciprocal axes of the conventional cell."]}, "run_times": {"relaxation_and_ground_state": ["The learned potential PET-OMat, first guess at the structure, which DFT may not use (11 atoms): 7 s on 4 vCPUs (AMD EPYC).", "r²SCAN+rVV10 single point, 2 runs (11 atoms): 30 s (72 k-points, light settings) and 55 s (30 k-points, spin-polarised) on 4 vCPUs (Intel Xeon).", "r²SCAN+rVV10 single point, 46 runs (spin-polarised): from 15 s (11 atoms, 72 k-points, light settings) to 5.2 min (22 atoms, 64 k-points, light settings) on 16 vCPUs (Intel Xeon), summing to 48 min.", "r²SCAN+rVV10 relaxation, 8 runs (spin-polarised): from 56 s (11 atoms, 150 k-points, 2 steps) to 39 min (22 atoms, 36 k-points, 23 steps) on 16 vCPUs (Intel Xeon), summing to 76 min.", "r²SCAN+rVV10 single point with band energies, 3 runs (11 atoms, spin-polarised): from 55 s (60 k-points, bands at 15 k-points) to 2.2 min (150 k-points, bands at 276 k-points) on 16 vCPUs (Intel Xeon), summing to 4.6 min.", "r²SCAN+rVV10+SOC single point with band energies (11 atoms, 60 k-points, bands at 15 k-points): 2.0 min on 16 vCPUs (Intel Xeon).", "Together these used 35 vCPU-hours."]}}